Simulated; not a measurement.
{"formula": "PtAuZn2", "space_group": "I4/mmm", "property": "orbital make-up of the electronic states", "method": {"name": "r²SCAN, with Löwdin's projections of the states", "program": "our DFT code", "known_error": "In our tests on 61 crystals, our DFT code and VASP agreed within 0.05 eV on a centre and 1 point on a share nine times in ten, but another choice of orbitals often changes a share by 10 to 60% of itself, and typically moves a centre by 0.1 eV, or by 0.3 for an early metal's d and 0.7 for a metal's p."}, "notes": ["Our DFT code projects the states on free atoms' orbitals, made orthogonal by Löwdin's method, and our own script averages over energy, so counts and shares are approximate.", "A shell's centre is the mean energy of the middle 80% of its filled states, over all its element's atoms, and its marks are the means around their 10% and 90% points. Its count includes its share of the bonds, so a formally empty shell has one too.", "In our tests against measurement (in arXiv:1505.05245 and arXiv:2007.11150), r²SCAN put the d states of Zn and Cd 1.6 to 3.2 eV too high.", "Energies are from the Fermi level, and states are counted down to −12 eV, or −17 for Zn 3d. A shell may have gaps between its marks, so its centre is a mean and needn't be a level. Weight in a distant band can pull a mark far out, and the centre too.", "Densities of states are of both spins, and are converged to about 5%, except beside narrow peaks and in dips. Those at the Fermi level are averaged over about 0.1 eV, so beside a steep edge they take in its tail.", "These states are calculated without spin–orbit coupling, which would split Au 5d and Pt 5d."], "caution": "Some of these results are doubtful; see the notes after them.", "structure": {"cell": {"a": 4.002, "c": 7.403}, "sites": [["Pt", "2a", 0, 0, 0], ["Au", "2b", 0, 0, 0.5], ["Zn", "4d", 0, 0.5, 0.25]], "relaxed_in": "r²SCAN", "starting_structure": "a calculated one from the Alexandria database"}, "values": {"filled_shells": {"Pt 5d": {"electrons_per_atom": 9.3, "centre_eV": -3.65, "lower_mark_eV": -6.6, "upper_mark_eV": -2.2}, "Au 5d": {"electrons_per_atom": 9.7, "centre_eV": -5.57, "lower_mark_eV": -7.6, "upper_mark_eV": -3.3}, "Zn 3d": {"electrons_per_atom": 10.0, "centre_eV": -7.93, "lower_mark_eV": -8.4, "upper_mark_eV": -6.9}}, "states_at_the_fermi_level_per_eV_per_atom": 0.33, "mean_states_per_eV_per_atom_in_ranges_from_the_fermi_level": {"−1.5 to 0 eV": 0.23, "−0.3 to 0 eV": 0.23, "0 to 0.3 eV": 0.39, "0 to 1.5 eV": 0.3}, "shares_at_the_fermi_level_percent": {"Pt 5d": 23, "Au 5d": 10, "Zn 3d": 1, "the rest": 66}, "states_at_the_fermi_level_per_eV_per_atom_of_its_element": {"Pt 5d": 0.31, "Au 5d": 0.14, "Zn 3d": 0.005}}, "ground_state": {"method": "r²SCAN", "program": "our DFT code", "energy_above_hull_meV_per_atom": 35, "magnetic_order": "none"}, "notes_on_the_results": {"notes": ["Within 1.5 eV of the Fermi level the density of states, per eV and atom and averaged over about 0.1 eV, is highest (0.41) at +0.15 eV. It stays above half of that from −0.42 to +1.48 eV. Within 1.5 eV of the Fermi level it is lowest (0.20) at −0.60 eV.", "The rest of the states lies in shells that aren't named, such as most elements' outer s, or in no orbital, as between the atoms. At the Fermi level it is so large that the named shells are a poor description. Most metals' empty p shells aren't projected on, so their neighbours' counts and shares take in part of that weight.", "The remaining notes are on the crystal's structure and ground state.", "Another structure of this formula, one from Alexandria in space group P4/mmm, lies 19 meV per atom below the crystal."]}, "run_times": {"this_property": ["Our DFT code, r²SCAN single point with density of states (4 atoms, 10×10×10 k-mesh, 19×19×19 k-mesh for the density of states): 29 s on 4 vCPUs (Intel Xeon)."]}}